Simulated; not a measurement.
{"material": "amorphous SiO₂/largely crystalline HfO₂ with an oxide layer of 75% Nb and 25% Ta", "family": "dipole layers between amorphous silica and largely crystalline hafnia", "design": {"dopant": "Ta", "codopant": "Nb", "share": 75}, "added_cations_1e14_per_cm2": {"Nb": 5.44, "Ta": 1.81}, "method": "Learned potentials made this structure. NEP89 quenched the two films, and PET-MAD relaxed them, and then, with every mass set to 25 u, melted the middle of the stack at 5000 K, held it at 3200 K for 4.5 ps, cooled it to 1400 K in 9 ps and then to 100 K, and relaxed it. r²SCAN at 500 eV (PAW, Γ point, dipole correction) then relaxed it for up to 12 steps, towards 0.12 eV/Å. Atoms tagged 0 stayed where the potentials put them, and those tagged 2 moved as one body. The undoped stacks' and crystalline oxides' values were calculated beforehand in the DFT code, with the same PAW files. A threshold shift is the vacuum step of a blank, which is the same stack with a layer of HfO₂, less this stack's.", "check_against_measurements": "This method missed its check: for six elements, differences between mean shifts were 0.32 V off, where 0.25 was allowed and predicting no change gives 0.44. That supports a large change's direction, and not its size. The other quantities are unchecked. No measured shift was compared for Nb.", "limits": "There is no silicon channel, gate metal or fixed charge, and the layer was put at the interface by hand. The potentials have no explicit long-range electrostatics. PET-MAD's energies favour large dipoles more than r²SCAN's do, so it probably exaggerates differences between layers. The slab's free faces can set its gap. The melt's height is fixed by an assumed volume for each oxide, which the added thickness mostly repeats.", "note": "This is one small glass. Its step scatters from glass to glass by 0.6 to 1.2 V, depending on the layer, so only the mean of many is a prediction. A state's shares are as the DFT code divides it among the atoms, and another division would give other shares.", "zero_of_the_shifts": "The blank only adds HfO₂ to HfO₂, which should shift nothing, yet its vacuum step lies 0.26 ± 0.05 V from that of the stack with no layer, for an unknown cause. So the zero of these shifts is unsure by about that much, and those from the blank were mostly more negative than the measured ones.", "threshold_shift_of_all_cells_V": {"mean": -0.292, "standard_error": 0.065, "cells": 128, "mean_from_the_stack_with_no_layer": -0.027}, "r2SCAN": {"vacuum_step_hafnia_less_silica_eV": -1.617, "slab_gap_eV": 3.044, "highest_filled_state_shares": {"O": 0.94, "Si": 0.0, "Hf": 0.05, "Nb": 0.0, "Ta": 0.0}, "lowest_empty_state_shares": {"O": 0.29, "Si": 0.0, "Hf": 0.03, "Nb": 0.67, "Ta": 0.02}, "threshold_shift_V": -0.327, "largest_force_left_eV_per_angstrom": 0.164, "dopants": {"Nb": {"effective_coordination_number": 4.89, "oxygen_bond_angstrom": 1.927, "share_of_its_oxygens_on_Si": 0.04, "share_of_its_oxygens_on_Hf": 0.72}, "Ta": {"effective_coordination_number": 5.17, "oxygen_bond_angstrom": 1.947, "share_of_its_oxygens_on_Si": 0.0, "share_of_its_oxygens_on_Hf": 0.82}}, "Si_O_Si_bridges": 45, "oxygens_on_one_Si": 6, "O_O_bonds": 0}, "structure_from_the_learned_potentials": {"cell_angstrom": [10.5, 10.5, 30.0], "elements": "O O O O O Si Si O Si Si Si Si O O O O O O Si O O O Si O Si Si O Si Si O O O O O O Si O O O O Si O O O O Si Si Si O O O Si Si Si O O O O O O O Si O O O Si O O Si Si O O Hf Hf O Hf Hf O Hf O O O O O Hf O O O O Hf O O Hf Hf Hf Hf Hf O Hf O O Hf Hf O O O O O O O O Hf O O Hf O Hf O O O O O Hf O O Hf O O O O O Hf O O O O Hf O Hf O O O Hf O O O O Nb O Ta O O Nb O O O Ta Nb O O O O O O O Nb O O Nb Nb O O", "tags": "1110001010101101001111000100110001011100111010110101001111011100011100002121211222111211111221211111222121112222222222212111111221222111211212221111111111111111111111111111", "positions_angstrom": [[7.592, 0.709, 9.979], [1.556, 7.585, 10.111], [9.779, 8.447, 12.69], [3.056, 2.138, 5.372], [9.836, 2.84, 7.665], [6.588, 8.017, 8.621], [9.951, 6.821, 12.754], [6.633, 6.939, 7.417], [2.9, 8.233, 9.473], [5.746, 5.693, 6.929], [5.724, 3.4, 11.336], [9.728, 3.36, 6.11], [9.508, 9.482, 10.375], [4.026, 9.644, 13.171], [7.892, 8.933, 8.467], [2.88, 0.512, 11.16], [4.562, 0.267, 6.539], [6.863, 2.815, 7.605], [5.9, 6.44, 11.354], [1.638, 2.648, 11.937], [6.696, 2.306, 12.071], [6.353, 7.225, 10.008], [1.737, 2.535, 6.206], [1.404, 1.349, 7.282], [3.181, 6.99, 6.785], [0.99, 6.036, 10.141], [0.522, 5.616, 8.614], [4.098, 9.515, 7.406], [9.612, 9.843, 11.942], [6.44, 7.269, 12.612], [2.936, 9.624, 8.557], [5.341, 8.984, 8.295], [10.031, 4.957, 6.235], [0.406, 0.318, 12.092], [1.696, 6.51, 6.384], [1.411, 1.225, 11.196], [3.855, 8.644, 10.719], [4.3, 6.201, 11.647], [3.284, 7.019, 8.419], [5.412, 4.876, 8.291], [4.079, 9.991, 11.587], [0.698, 1.532, 9.757], [6.426, 4.863, 11.321], [1.871, 3.975, 6.974], [4.156, 3.396, 11.747], [6.883, 3.196, 6.01], [3.32, 8.716, 14.266], [2.611, 3.932, 11.8], [3.531, 8.483, 6.283], [2.627, 4.818, 13.153], [0.426, 2.668, 5.25], [3.857, 5.883, 13.201], [5.512, 3.273, 8.405], [0.095, 1.511, 8.237], [10.335, 6.152, 11.298], [8.673, 6.157, 13.449], [2.048, 4.862, 10.579], [0.613, 6.615, 13.869], [6.562, 4.777, 5.88], [5.584, 0.04, 11.419], [8.231, 0.144, 12.409], [8.577, 10.145, 9.248], [9.449, 0.382, 8.139], [4.343, 6.039, 6.205], [8.344, 2.953, 5.402], [7.01, 0.803, 11.502], [5.62, 2.74, 9.87], [5.109, 5.402, 14.074], [0.892, 5.282, 7.075], [4.426, 1.811, 6.163], [4.299, 2.592, 7.586], [5.72, 2.302, 5.315], [7.358, 1.81, 24.32], [0.389, 2.696, 20.629], [2.105, 0.666, 24.74], [0.479, 8.183, 20.619], [3.857, 1.816, 24.32], [5.664, 9.502, 20.958], [0.579, 6.51, 15.772], [2.102, 5.92, 24.748], [0.355, 3.07, 22.741], [9.105, 8.36, 24.689], [4.248, 8.692, 15.677], [2.232, 9.717, 17.32], [3.767, 2.695, 20.589], [5.61, 0.666, 24.743], [9.094, 4.156, 20.975], [2.049, 1.708, 20.645], [2.168, 9.359, 21.078], [7.298, 2.645, 20.69], [8.971, 9.516, 21.052], [0.352, 5.595, 22.933], [3.853, 7.07, 24.317], [3.823, 8.129, 20.653], [9.106, 9.727, 23.211], [5.563, 5.36, 19.446], [7.399, 7.946, 20.638], [3.789, 4.228, 19.232], [6.893, 6.303, 14.321], [5.845, 5.374, 17.401], [9.103, 5.918, 24.75], [0.354, 1.813, 24.32], [5.606, 9.731, 23.215], [4.349, 9.149, 18.888], [5.605, 5.922, 24.747], [2.236, 6.992, 16.729], [8.866, 4.71, 17.675], [10.144, 1.796, 18.788], [7.358, 0.345, 22.922], [5.604, 3.108, 24.695], [9.106, 3.104, 24.703], [2.104, 9.734, 23.211], [2.102, 8.361, 24.683], [0.354, 8.321, 22.73], [7.356, 7.067, 24.32], [0.354, 0.348, 22.925], [9.105, 4.477, 23.228], [7.364, 3.068, 22.741], [5.601, 8.362, 24.689], [7.302, 1.025, 19.264], [3.856, 8.322, 22.731], [4.162, 1.398, 18.927], [9.272, 5.537, 19.522], [7.439, 6.351, 19.319], [5.888, 10.454, 17.285], [1.75, 0.44, 15.778], [0.456, 6.654, 19.121], [7.36, 8.317, 22.733], [3.854, 5.594, 22.934], [1.873, 9.288, 14.646], [3.858, 0.348, 22.927], [5.605, 4.482, 23.225], [2.107, 3.107, 24.695], [6.852, 7.412, 16.066], [8.175, 9.4, 15.182], [5.541, 1.587, 20.922], [0.353, 7.069, 24.317], [3.678, 6.825, 18.864], [2.151, 5.484, 19.518], [9.104, 0.661, 24.741], [5.524, 6.941, 20.792], [7.357, 5.594, 22.933], [2.102, 4.48, 23.224], [3.857, 3.07, 22.738], [10.379, 0.746, 14.854], [0.54, 4.632, 16.197], [0.1, 9.526, 19.146], [10.379, 3.219, 17.287], [6.844, 1.146, 14.809], [7.099, 4.115, 16.982], [5.648, 4.164, 21.131], [8.745, 2.47, 16.484], [3.413, 8.321, 17.338], [9.136, 1.554, 20.933], [7.709, 8.944, 18.825], [9.216, 7.023, 20.947], [5.514, 0.254, 19.358], [5.38, 1.138, 15.962], [2.017, 4.221, 21.107], [3.592, 1.052, 15.35], [0.55, 4.101, 19.004], [9.596, 7.505, 16.709], [2.183, 6.879, 20.941], [7.421, 4.58, 15.238], [3.21, 7.204, 13.832], [8.074, 8.515, 16.882], [6.931, 3.712, 19.047], [8.924, 10.452, 17.252], [9.165, 0.175, 19.401], [8.682, 0.706, 15.503], [5.706, 2.738, 16.727], [1.249, 2.16, 16.698]]}, "structure_after_r2SCAN": {"cell_angstrom": [10.5, 10.5, 30.0], "elements": "O O O O O Si Si O Si Si Si Si O O O O O O Si O O O Si O Si Si O Si Si O O O O O O Si O O O O Si O O O O Si Si Si O O O Si Si Si O O O O O O O Si O O O Si O O Si Si O O Hf Hf O Hf Hf O Hf O O O O O Hf O O O O Hf O O Hf Hf Hf Hf Hf O Hf O O Hf Hf O O O O O O O O Hf O O Hf O Hf O O O O O Hf O O Hf O O O O O Hf O O O O Hf O Hf O O O Hf O O O O Nb O Ta O O Nb O O O Ta Nb O O O O O O O Nb O O Nb Nb O O", "tags": "1110001010101101001111000100110001011100111010110101001111011100011100002121211222111211111221211111222121112222222222212111111221222111211212221111111111111111111111111111", "positions_angstrom": [[7.551, 0.704, 9.968], [1.496, 7.619, 10.077], [9.78, 8.532, 12.71], [3.056, 2.138, 5.372], [9.836, 2.84, 7.665], [6.588, 8.017, 8.621], [10.009, 6.928, 12.781], [6.633, 6.939, 7.417], [2.871, 8.238, 9.472], [5.746, 5.693, 6.929], [5.691, 3.386, 11.313], [9.728, 3.36, 6.11], [9.485, 9.53, 10.395], [3.947, 9.814, 13.214], [7.892, 8.933, 8.467], [2.823, 0.58, 11.151], [4.562, 0.267, 6.539], [6.863, 2.815, 7.605], [6.004, 6.4, 11.344], [1.611, 2.731, 11.956], [6.631, 2.287, 12.071], [6.38, 7.233, 10.01], [1.737, 2.535, 6.206], [1.404, 1.349, 7.282], [3.181, 6.99, 6.785], [0.909, 6.085, 10.148], [0.522, 5.616, 8.614], [4.098, 9.515, 7.406], [9.575, 9.921, 11.954], [6.729, 7.143, 12.566], [2.936, 9.624, 8.557], [5.341, 8.984, 8.295], [10.031, 4.957, 6.235], [0.326, 0.444, 12.098], [1.696, 6.51, 6.384], [1.368, 1.313, 11.205], [3.757, 8.677, 10.766], [4.408, 6.27, 11.66], [3.284, 7.019, 8.419], [5.412, 4.876, 8.291], [4.001, 10.046, 11.602], [0.674, 1.596, 9.759], [6.455, 4.813, 11.274], [1.871, 3.975, 6.974], [4.13, 3.448, 11.715], [6.883, 3.196, 6.01], [3.077, 8.871, 14.201], [2.597, 4.008, 11.831], [3.531, 8.483, 6.283], [2.705, 4.885, 13.18], [0.426, 2.668, 5.25], [3.839, 6.049, 13.186], [5.512, 3.273, 8.405], [0.095, 1.511, 8.237], [10.205, 6.233, 11.29], [8.901, 6.396, 13.92], [1.992, 4.969, 10.655], [0.769, 6.618, 13.733], [6.562, 4.777, 5.88], [5.526, 0.027, 11.388], [8.15, 0.146, 12.417], [8.56, 10.157, 9.243], [9.449, 0.382, 8.139], [4.343, 6.039, 6.205], [8.344, 2.953, 5.402], [6.945, 0.793, 11.482], [5.588, 2.71, 9.861], [5.054, 5.698, 14.162], [0.892, 5.282, 7.075], [4.426, 1.811, 6.163], [4.299, 2.592, 7.586], [5.72, 2.302, 5.315], [6.811, 1.765, 24.32], [-0.152, 2.662, 20.633], [1.558, 0.621, 24.739], [-0.07, 8.153, 20.63], [3.311, 1.772, 24.319], [5.084, 9.47, 20.934], [0.013, 6.332, 15.514], [1.555, 5.875, 24.747], [-0.192, 3.025, 22.741], [8.558, 8.315, 24.688], [3.776, 8.804, 15.727], [1.551, 9.7, 17.176], [3.196, 2.706, 20.594], [5.063, 0.621, 24.742], [8.554, 4.104, 20.976], [1.505, 1.678, 20.673], [1.606, 9.332, 21.074], [6.743, 2.584, 20.694], [8.426, 9.474, 21.07], [-0.194, 5.55, 22.932], [3.306, 7.025, 24.317], [3.261, 8.137, 20.609], [8.559, 9.683, 23.21], [5.083, 5.288, 19.41], [6.861, 7.897, 20.632], [3.272, 4.273, 19.239], [6.848, 6.479, 14.444], [5.403, 5.348, 17.363], [8.556, 5.873, 24.75], [-0.192, 1.768, 24.32], [5.06, 9.686, 23.214], [3.666, 9.232, 18.855], [5.058, 5.877, 24.746], [1.621, 7.027, 16.511], [8.391, 4.599, 17.744], [9.564, 1.778, 18.809], [6.811, 0.3, 22.922], [5.058, 3.063, 24.694], [8.559, 3.06, 24.702], [1.558, 9.689, 23.211], [1.555, 8.316, 24.683], [-0.193, 8.276, 22.73], [6.809, 7.022, 24.319], [-0.193, 0.303, 22.924], [8.558, 4.432, 23.227], [6.818, 3.023, 22.741], [5.054, 8.317, 24.689], [6.733, 0.933, 19.337], [3.309, 8.277, 22.731], [3.586, 1.49, 18.922], [8.774, 5.498, 19.548], [6.942, 6.288, 19.336], [5.314, 10.553, 17.343], [1.306, 0.486, 15.657], [-0.079, 6.642, 19.155], [6.813, 8.272, 22.732], [3.307, 5.549, 22.934], [1.609, 9.47, 14.388], [3.312, 0.303, 22.926], [5.058, 4.437, 23.224], [1.56, 3.062, 24.694], [6.436, 7.593, 16.117], [8.088, 9.27, 15.154], [4.956, 1.566, 20.942], [-0.194, 7.024, 24.316], [2.996, 6.898, 18.766], [1.612, 5.48, 19.52], [8.557, 0.616, 24.74], [4.949, 6.912, 20.68], [6.81, 5.549, 22.933], [1.555, 4.436, 23.223], [3.31, 3.025, 22.737], [9.965, 0.832, 14.774], [0.035, 4.496, 16.095], [-0.465, 9.49, 19.144], [9.904, 3.138, 17.28], [6.425, 0.908, 14.737], [6.66, 4.088, 16.955], [5.156, 4.13, 21.114], [8.307, 2.407, 16.414], [2.745, 8.308, 17.266], [8.602, 1.5, 20.969], [7.271, 8.89, 18.845], [8.672, 6.982, 20.973], [4.876, 0.269, 19.348], [4.931, 1.082, 15.876], [1.489, 4.186, 21.108], [3.151, 1.172, 15.305], [0.067, 4.066, 18.999], [9.187, 7.334, 16.737], [1.663, 6.845, 20.959], [7.235, 4.732, 15.31], [3.146, 7.409, 13.627], [7.795, 8.493, 16.953], [6.384, 3.609, 18.99], [8.352, 10.457, 17.24], [8.608, 0.148, 19.43], [8.259, 0.626, 15.408], [5.328, 2.738, 16.486], [0.817, 2.076, 16.817]]}, "run_times": ["melt and quench of 2 cells with the learned potential PET-MAD, 64 runs (172 atoms): 2,526 to 6,703 s each on 4 vCPUs (AMD EPYC, Intel Xeon).", "r²SCAN relaxation, 128 runs (172 atoms): 105 to 1,336 s each on 16 vCPUs (AMD EPYC, Intel Xeon).", "HSE06 single point, 4 runs (172 atoms): 536 to 884 s each on 16 vCPUs (AMD EPYC)."]}